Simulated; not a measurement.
{"formula": "Cu2CdGeTeSe3", "space_group": "Cm", "property": "surface energy and band edges", "of": {"face": "(1 1 0)", "terminations": ["half a plane of Cd, with Te at 0.67 Å beneath it as cut", "half a plane of Cd, with Se at 0.69 Å beneath it as cut"]}, "method": {"name": "r²SCAN+rVV10 on a slab, with HSE06 for the band edges that are marked so", "program": "dft", "known_error": "In our tests on ten faces, ionisation energies were on average 0.4 eV off in HSE06 and 0.8 in r²SCAN, and up to 1.1 and 1.7 too low (MgO), and seven faces' affinities 0.3 and 0.4 eV off on average, and up to 0.9 and 1.2; the surface energy is untested."}, "notes": ["The cut leaves half of one plane on each side, and a face that ends in a whole plane can have very different values.", "The cut breaks 4.1 Cd–Se (2.65 to 2.67 Å), 2.7 Cu–Se (2.41 Å), 2.7 Cu–Te (2.54 Å) and 1.4 Cd–Te (2.80 Å) bonds per nm², for the two new faces together.", "The slab's two sides differ, so its energy and stress are their means, and any pair of numbers is in the order of the terminations.", "The slab is bare and stoichiometric. A learned potential (PET-OMat) chose its cut and starting positions, from which r²SCAN+rVV10 relaxed it, with its middle held. A reconstruction may have been missed.", "The remaining notes are on the crystal's structure and ground state.", "The ground state's two gaps alone don't show whether spin–orbit coupling has inverted the bands.", "r²SCAN+rVV10 puts Cu's and Ag's filled d levels too high, so such a compound's gap is typically 0.6 to 1.1 eV too narrow, and can close."], "caution": "Some of these results are doubtful; see the notes after them.", "values": {"mean_surface_energy_J_per_m2": 0.59, "ionisation_energy_eV": [4.6, 5.04], "electron_affinity_eV": [4.46, 4.89], "ionisation_energy_hse06_eV": [5.02, 5.49], "electron_affinity_hse06_eV": [4.22, 4.69], "mean_tensile_surface_stress_averaged_over_directions_N_per_m": 0.0, "outer_atoms_move_out_from_slab_middle_A": [{"Cd": -1.39}, {"Cd": -1.4}]}, "structure": {"cell": {"a": 8.29, "b": 8.259, "c": 6.937, "beta": 125.91}, "sites": [["Cu", "4b", 0, 0.2365, 0], ["Cd", "2a", 0.4921, 0, 0.4749], ["Ge", "2a", 0.978, 0, 0.4824], ["Te", "2a", 0.3632, 0, 0.7678], ["Se", "2a", 0.8868, 0, 0.7536], ["Se", "4b", 0.3545, 0.2704, 0.2157]], "relaxed_in": "r²SCAN+rVV10", "starting_structure": "a calculated one from the Open Quantum Materials Database", "slab": {"atoms": 64, "thickness_A": 20.8, "surface_cell": {"a": 6.94, "b": 10.84, "gamma": 101.0}}}, "ground_state": {"method": "r²SCAN+rVV10", "program": "dft", "energy_above_hull_meV_per_atom": 17, "magnetic_order": "none"}, "notes_on_the_results": {"notes": ["Relaxing moves Cd atoms by up to 1.5 Å, so the values are of a face that has rearranged, and may no longer end as it was cut.", "The values leave out spin–orbit coupling, which takes the crystal's gap from 0.14 to 0.07 eV, and can move both band edges. If it inverts the bands, the real face may have states that cross the gap.", "Another cut of this face gives 0.61 J/m², as the mean of its two sides."]}, "run_times": {"this_property": ["The learned potential PET-OMat, first guess at the structure, which DFT may not use (8 atoms): 13 s on 4 vCPUs (AMD EPYC).", "The learned potential PET-OMat, screening and relaxations of candidate slabs, 3 runs (at most 128 atoms): from 42 s (1 face) to 2.7 min (13 faces) on 16 vCPUs, summing to 4.6 min.", "r²SCAN+rVV10 single point, 27 runs: from 23 s (24 atoms, 9 k-points, cell with vacuum) to 8.9 min (64 atoms, 50 k-points, cell with vacuum) on 16 vCPUs (AMD EPYC), summing to 63 min.", "r²SCAN+rVV10 single point, 4 runs: from 29 s (8 atoms, 150 k-points) to 51 s (24 atoms, 9 k-points, cell with vacuum) on 4 vCPUs (AMD EPYC), summing to 2.6 min.", "r²SCAN+rVV10 relaxation in a fixed cell, 13 runs (cell with vacuum): from 42 s (32 atoms, 16 k-points, 5 steps) to 18 min (64 atoms, 21 k-points, 15 steps) on 16 vCPUs (AMD EPYC), summing to 41 min.", "r²SCAN+rVV10 single point with band energies, 2 runs (cell with vacuum): 4.7 min (64 atoms, 15 k-points, bands at 17 k-points) and 5.1 min (32 atoms, 25 k-points, bands at 38 k-points) on 16 vCPUs.", "r²SCAN+rVV10 single point with band energies, 2 runs (8 atoms, bands at 1 k-point): 18 s (75 k-points) and 20 s (100 k-points) on 4 vCPUs (AMD EPYC).", "HSE06 single point with band energies, 2 runs (8 atoms, 75 k-points): 33 s (bands at 5 k-points) and 47 s (bands at 3 k-points) on 16 vCPUs (AMD EPYC).", "HSE06 single point, 4 runs: from 76 s (8 atoms, 75 k-points) to 18 min (24 atoms, 9 k-points, cell with vacuum) on 16 vCPUs (AMD EPYC), summing to 44 min.", "HSE06 single point, 2 runs (48 atoms, cell with vacuum): 39 min (6 k-points) and 1.7 h (8 k-points) on 32 vCPUs (AMD EPYC).", "Together these used 119 vCPU-hours.", "These runs were for 5 cuts of its faces together."]}}